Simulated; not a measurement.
{"formula": "La12Co5Rh", "space_group": "C2/m", "property": "electric field gradients and quadrupole couplings", "method": {"name": "r²SCAN+rVV10", "program": "dft", "known_error": "These runs use the DFT code's usual PAW data, as the ground state did."}, "notes": ["The gradients are for atoms at rest. Vzz is the tensor's principal value of largest size. A coupling is the size of eQVzz/h, for the isotope's tabulated quadrupole moment Q (Stone, IAEA, INDC(NDS)-0833, 2021). A site's number counts its element's sites in the structure's order.", "The gradients are those of the magnetic state, whose order, uneven filling of the orbitals or slight distortion can give a site a gradient or an asymmetry that the structure's symmetry forbids. Where it makes a site's atoms differ, the largest is given. An NQR line leaves out the hyperfine field of that order, which would split it.", "The remaining notes are on the crystal's structure and ground state.", "r²SCAN puts the magnetic metals Cr, Fe and Co too low in energy beside many of their compounds, so one that has been made can seem unstable, most of all where that element is among its competing phases."], "caution": "Some of these results are doubtful; see the notes after them.", "values": {"sites": {"La1": {"Vzz_1e21_V_per_m2": 4.55, "asymmetry": 0.47, "isotope": "139La", "quadrupole_coupling_size_MHz": 22.7, "highest_NQR_line_MHz": 4.75}, "La2": {"Vzz_1e21_V_per_m2": 7.1, "asymmetry": 0.02, "isotope": "139La", "quadrupole_coupling_size_MHz": 35.4, "highest_NQR_line_MHz": 7.58}, "La3": {"Vzz_1e21_V_per_m2": 4.57, "asymmetry": 0.31, "isotope": "139La", "quadrupole_coupling_size_MHz": 22.7, "highest_NQR_line_MHz": 4.83}, "La4": {"Vzz_1e21_V_per_m2": 7.11, "asymmetry": 0.14, "isotope": "139La", "quadrupole_coupling_size_MHz": 35.4, "highest_NQR_line_MHz": 7.58}, "Co1": {"Vzz_1e21_V_per_m2": -1.44, "asymmetry": 0.47, "Vzz_axis": "at 84° to its shortest bond (to La)", "isotope": "59Co", "quadrupole_coupling_size_MHz": 14.6, "highest_NQR_line_MHz": 3.06}, "Co2": {"Vzz_1e21_V_per_m2": -0.65, "asymmetry": 0.19, "Vzz_axis": "at 58° to its shortest bond (to La)", "isotope": "59Co", "quadrupole_coupling_size_MHz": 6.6, "highest_NQR_line_MHz": 1.41}, "Co3": {"Vzz_1e21_V_per_m2": -0.14, "asymmetry": 0.25, "Vzz_axis": "at 55° to its shortest bond (to La)", "isotope": "59Co", "quadrupole_coupling_size_MHz": 1.41, "highest_NQR_line_MHz": 0.301}, "Rh": {"Vzz_1e21_V_per_m2": -2.01, "asymmetry": 0.04}}}, "structure": {"cell": {"a": 7.079, "b": 12.258, "c": 12.724, "beta": 100.26}, "sites": [["La", "4i", 0.119, 0, 0.3819], ["La", "4i", 0.3006, 0, 0.8857], ["La", "8j", 0.1338, 0.3283, 0.382], ["La", "8j", 0.202, 0.1656, 0.1127], ["Co", "2a", 0, 0, 0], ["Co", "4g", 0, 0.3339, 0], ["Co", "4h", 0, 0.1667, 0.5], ["Rh", "2d", 0, 0.5, 0.5]], "relaxed_in": "r²SCAN+rVV10", "starting_structure": "a calculated one from the Alexandria database"}, "ground_state": {"method": "r²SCAN+rVV10", "program": "dft", "energy_above_hull_meV_per_atom": 116, "magnetic_order": "ferromagnetic"}, "notes_on_the_results": {"notes": ["At Co2, a coarser mesh of k-points changes the gradient by 8%.", "At Co3, a coarser mesh of k-points changes the gradient by 13%.", "By Löwdin's projections in the DFT code, Co1's d orbitals hold 8.02 electrons, and dxy + dx²−y² − (dxz + dyz)/2 − dz² is 0.00, with z along the axis of Vzz; Co2's d orbitals hold 8.02 electrons, and dxy + dx²−y² − (dxz + dyz)/2 − dz² is 0.00, with z along the axis of Vzz; Co3's d orbitals hold 8.02 electrons, and dxy + dx²−y² − (dxz + dyz)/2 − dz² is −0.02, with z along the axis of Vzz. These counts move charge from anions to cations, so they compare only between sites with like neighbours, and to about 0.03 electron. A positive imbalance makes Vzz more positive, but uneven p orbitals, which aren't counted, often outweigh it.", "At La1, La2, La3, La4 and Rh, a coarser mesh of k-points may change the gradient by up to a quarter, or by 0.04 × 10²¹ V/m² where it is small.", "The remaining notes are on the crystal's structure and ground state.", "DFT often gives a metal weak moments that the real one lacks, so this one's may not be real."]}, "run_times": {"this_property": ["r²SCAN+rVV10 single point with electric field gradients (18 atoms, 384 k-points, spin-polarised): 20 min on 16 vCPUs (Intel Xeon).", "r²SCAN+rVV10 single point with electric field gradients on a coarser k-mesh as a check (18 atoms, 168 k-points, spin-polarised): 3.6 min on 16 vCPUs (Intel Xeon).", "r²SCAN+rVV10 single point, 2 runs (18 atoms, 168 k-points, spin-polarised): 2.5 to 4.3 min each on 16 vCPUs (AMD EPYC).", "Together these used 8.0 vCPU-hours."]}}